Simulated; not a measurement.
{"step": "CH3C(CH)N* → CH3C(C)N* + H*", "face": "Al₃Ta(110)", "about": "Part of a network of reactions for the thermal atomic layer deposition of Al3Ta on itself. The slab was cut from the crystal at rev-vdW-DF2's lattice (a = 3.846, c = 8.550 Å), and is 8.1 Å thick, with its lowest 57% of atoms held and Al outermost. In rev-vdW-DF2 it had the lowest surface energy of 23 endings of 9 low-index faces that aren't polar, each in its smallest cell, at chemical potentials midway between those of the film's equilibria with its two neighbouring solids. In rev-vdW-DF2's tests of this slab with Cl, CO and an adatom, a finer k-mesh than the energies' moved an energy of adsorption by up to 0.01 eV (0.7%), a wider cell (where the site was the same) by 0.01 eV (0.6%), and more held layers by 0.04 eV (2.3%), where the percentages are of those energies' mean size.", "method": "Plane-wave PAW DFT in our DFT code. rev-vdW-DF2 made the structures and vibrations, from starts that learned potentials proposed, and r²SCAN+rVV10, optB88-vdW and RPBE are single points on those structures. optB88-vdW is close kin to rev-vdW-DF2, so their agreement shows little, and RPBE has no dispersion, so it binds large fragments too weakly. A star marks what is adsorbed. Each fragment is alone in its cell on a clean face, where a film that grows is crowded and rough. Energies are electronic, with no zero-point energy unless they say so. The slab is Al66Ta18, with its lowest 48 atoms held, in a cell of 1.40 nm² by 25 Å, with a dipole correction. Its k-mesh is 2×2 shifted for structures and 3×3 for energies, which are extrapolated from a Gaussian smearing of 0.2 eV. Each energy had a search for lower electronic states. rev-vdW-DF2's also tested for a magnet, and the other methods have spin only where it found one. Wavenumbers are with the slab held still, so by the reduced mass the stretch of a bond to one of its atoms is too low, by up to about half where that atom is much the lighter. Reactants and products are each at their lowest found, and apart, from runs that aren't among those timed here. Atoms count as bonded within 1.22 times the sum of their covalent radii plus 0.1 Å, and hollows of different stacking aren't told apart.", "search": "The learned potential PET-MAD began 18 scans and 40 guesses with the bonds half made, and refined the lowest, which it also tried at 24 other places. Another learned potential climbed from 32 copies of the lowest tops. A second search began from a low pose of CH3C(CH)N* that DFT had relaxed, and DFT also tried pulling that apart. DFT tried 4 of the lowest paths, and a lower one may exist. Moves between sites and conformers are taken to be faster than the step. One calculator jumped between all these structures, which is the likely cause of any warning on its trajectory's energy.", "known_errors": ["Against 15 barriers of small molecules on Ru, Rh, Ir and NiAl, derived from measurements (three are those of functionals that match molecular beams, one of them RPBE), the mean absolute error was 0.41 eV (46% of the mean size) in rev-vdW-DF2, 0.50 (55%) in r²SCAN+rVV10, 0.35 (39%) in optB88-vdW and 0.16 (18%) in RPBE. On average rev-vdW-DF2 put the 7 from the gas 0.56 eV (77%) too low, the 5 splittings on the surface 0.29 eV (31%) too low and the 3 recombinations 0.28 eV (22%) too high. In rev-vdW-DF2, 29 differences between them of over 0.2 eV (0.87 on average) were 58% off, and 86% had the right sign. So rev-vdW-DF2 missed our pass mark (0.2 eV and 25%, with differences under 50% off and 85% right in sign). RPBE met it. Trends between faces are barely tested. No measured case had a halogen, a precursor or a large ligand, or was on Mo or a silicide.", "A random 162 steps were searched again on PET-MAD alone, about three times as hard and from another seed. In rev-vdW-DF2 its top was over 0.1 eV lower (about 14% of a typical barrier) in 24, and that much higher in 11. Only 10 of the lower ones were converged saddles that lead to the products, and those were at most 0.5 eV lower.", "As a test of the program alone, VASP made r²SCAN+rVV10 single points on the same structures for 1099 steps of smaller fragments without spin. Its barriers differed from our DFT code's by a mean 0.004 eV (0.6% of their mean size), and by at most 0.03."], "outcome": "On the lowest proposed path DFT found no saddle, and its start relaxed straight to the products. The top is no stationary point: DFT relaxed it with its reacting coordinates held where PET-MAD's path was highest, and with springs on any other bond within the adsorbate that was about to part.", "top_above_the_reactants_eV": {"r²SCAN+rVV10": 1.47, "optB88-vdW": 1.46, "RPBE": 1.63}, "reaction_energy_eV": {"rev-vdW-DF2": 0.48, "r²SCAN+rVV10": 0.5, "optB88-vdW": 0.45, "RPBE": 0.61, "range": "0.16 eV, 31% of their mean size (0.05 eV without RPBE)", "signs": "agree"}, "rates": {"about": "By transition-state theory, at kT/h over the highest in free energy of the top and the two sides, with no tunnelling, diffusion or count of equivalent paths. Where two fragments meet, a constant is per site, and is to be multiplied by both coverages. The adsorbate's atoms vibrate harmonically on a rigid slab, with imaginary modes and those under 50 cm⁻¹ raised to that, which understates the entropy of what is loosely bound.", "°C": [200, 300, 400], "forward": {"rev-vdW-DF2_zero_point_change_to_the_top_eV": -0.08, "rev-vdW-DF2_prefactor_over_the_top_at_300_°C_per_s": "7.6e+11", "log10_rate_constant_per_s": {"rev-vdW-DF2": [-2.3, 0.2, 1.9], "r²SCAN+rVV10": [-2.9, -0.3, 1.5], "optB88-vdW": [-2.7, -0.2, 1.6], "RPBE": [-4.6, -1.7, 0.3], "range": [2.3, 1.9, 1.6], "range_without_RPBE": [0.6, 0.5, 0.4]}}, "backward": {"rev-vdW-DF2_zero_point_change_to_the_top_eV": 0.05, "rev-vdW-DF2_prefactor_over_the_top_at_300_°C_per_s": "1.1e+12", "log10_rate_constant_per_s": {"rev-vdW-DF2": [1.6, 3.4, 4.7], "r²SCAN+rVV10": [1.1, 3.0, 4.3], "optB88-vdW": [0.8, 2.7, 4.1], "RPBE": [0.6, 2.6, 4.0], "range": [1.0, 0.8, 0.7], "range_without_RPBE": [0.8, 0.7, 0.6]}}}, "in_rev-vdW-DF2": {"apart": {"CH3C(CH)N*": "C to 2 Al; N to 2 Al and 1 Ta", "CH3C(C)N*": "C to 2 Al and 1 Ta; N to 2 Al and 1 Ta", "H*": "H to 2 Al"}, "along_the_path": {"top": {"eV_against_the_top_on_the_structures_mesh": 0.0, "parting_C1–H2_Å": 1.26, "bonded": "C to 2 Al and 1 Ta; H to 1 Al and 1 Ta; N to 2 Al and 1 Ta"}, "after": {"eV_against_the_top_on_the_structures_mesh": -0.52, "parting_C1–H2_Å": 2.25, "bonded": "C to 2 Al and 1 Ta; H to 2 Al and 1 Ta; C to 1 Ta; N to 2 Al and 1 Ta"}}, "at_the_top": {"bonds_to_the_slab_Å": {"C1–Al(s)": [2.01, 2.12], "C1–Ta(s)": [2.48], "H2–Ta(s)": [1.96], "H2–Al(s)": [1.98], "N8–Al(s)": [1.9, 1.95], "N8–Ta(s)": [2.4]}, "own_bonds_Å": {"C1–H2": 1.26, "C3–C4": 1.49, "C4–H5": 1.1, "C4–H6": 1.11, "C4–H7": 1.1, "C3–N8": 1.38}, "bader_charge_e": -2.73, "bader_charges_e": {"C1": -1.29, "H2": -0.18, "C3": 0.44, "C4": 0.01, "H5": 0.03, "H6": 0.02, "H7": 0.02, "N8": -1.79}, "work_function_eV": {"clean": 4.01, "with_it": 3.63}, "d_band_centre_of_the_bonded_atoms_when_clean_eV": 0.47, "largest_move_of_a_slab_atom_Å": 0.6, "wavenumbers_cm-1": "59 148 171 254 277 342 403 502 529 617 898 971 985 1081 1177 1237 1325 1341 1351 1410 1432 2901 2973 3038", "structure_Å": "C1 0.00 0.00 0.90; H2 -0.89 -0.46 0.14; C3 0.41 -1.17 1.58; C4 1.09 -1.21 2.91; H5 0.69 -2.02 3.53; H6 2.17 -1.42 2.76; H7 1.00 -0.25 3.44; N8 0.34 -2.32 0.81; Ta(s) 0.26 -1.16 -1.28; Al(s) -1.27 1.47 0.38; Al(s) 1.63 1.01 0.00; Al(s) 1.78 -3.31 0.06; Al(s) -1.19 -3.24 0.04"}}, "notes": ["Another path has a saddle in rev-vdW-DF2, at +0.19 eV from this top."], "run_times": ["a search for a fragment's poses with the learned potential PET-MAD (92 atoms): 567 s on 16 vCPUs (AMD EPYC).", "a search for a step's saddles with the learned potential PET-MAD, 2 runs (92 atoms): 794 to 911 s each on 16 vCPUs (AMD EPYC, Intel Xeon).", "rev-vdW-DF2 search for a saddle and its ends in our DFT code, with the learned potential PET-MAD choosing the steps, 4 runs (92 atoms): 492 to 2,987 s each on 16 vCPUs (AMD EPYC, Intel Xeon).", "rev-vdW-DF2 relaxation of a slab in our DFT code (84 atoms): 35 s on 16 vCPUs (AMD EPYC).", "rev-vdW-DF2 single point on a slab in our DFT code, with a search for lower electronic states, 3 runs (84 to 92 atoms): 18 to 370 s each on 16 vCPUs (AMD EPYC, Intel Xeon).", "r²SCAN+rVV10 single point on a slab in our DFT code, with a search for lower electronic states, 2 runs (84 to 92 atoms): 126 to 212 s each on 16 vCPUs (AMD EPYC, Intel Xeon).", "optB88-vdW single point on a slab in our DFT code, with a search for lower electronic states, 2 runs (84 to 92 atoms): 29 to 75 s each on 16 vCPUs (AMD EPYC, Intel Xeon).", "RPBE single point on a slab in our DFT code, with a search for lower electronic states, 2 runs (84 to 92 atoms): 28 to 38 s each on 16 vCPUs (AMD EPYC).", "searches for saddles and their ends with a learned potential, and not DFT (92 atoms): 9 s on one shared H100.", "rev-vdW-DF2 force constants of an adsorbate by finite differences in our DFT code, 2 runs (92 atoms): 729 to 907 s each on 16 vCPUs (Intel Xeon)."]}